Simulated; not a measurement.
{"material": "InSb/MgTe on InSb(110)", "family": "junctions between semiconductors of different families", "design": {"substrate": "InSb", "face": "110", "first": "InSb", "second": "MgTe"}, "junction": "InSb/MgTe on InSb(110)", "substrate": "InSb", "face": "110", "method": "VASP. Each layer is strained to the substrate's lattice and relaxed in r²SCAN+rVV10. Its band edges are HSE06's, plus the shift that spin–orbit coupling gives the valence edge in r²SCAN. A superlattice of the two, relaxed in r²SCAN, lines them up. An alloy's conduction edge is the centre of its lowest unfolded valley.", "check_against_measurements": {"summary": "Against 14 measured junctions between families, the barrier for holes missed by 0.38 eV on average and by up to 0.75. Ten have germanium or its tin alloy as one side, six of them from one laboratory, and all ten steps came out too large in size. Only two join a III–V to a II–VI, and both came out about 0.2 eV too small. The other two, with silicon and copper chloride, came out 0.6 eV too small, and silicon-rich layers were left out of these rules after that was seen. Ten were measured on (001), where the offset depends on the interface's make-up, and all were calculated on (110). Barriers for electrons missed by 0.34 on average, their changes were no better than predicting none, and the gaps weren't scored.", "properties": {"barrier for holes": {"bar": "missed, with values 0.38 eV off on average against a bar of 0.34, though its error in a change is 0.17 where predicting no change has 0.49", "least_change_taken_as_resolved": "0.65 eV"}}, "failed": {"barrier for electrons": "an error in a change of 0.34 eV, against a bar of 0.17 and 0.33 for predicting no change"}}, "limits": "The atoms are at rest and the interfaces abrupt. Each layer is taken as coherent and uniform, whether or not it could be grown so. This method's gaps are mostly too small, by up to about 0.3 eV in cubic III–V compounds, 0.5 in cubic II–VI ones and 0.9 in ZnO, so it can close a narrow gap that is really open. Real interfaces between families mix and dope each other, which is left out.", "definition": "A barrier is the step in energy that a carrier meets in passing from the first layer into the second, as the mean of the superlattice's two interfaces. For electrons it is the second layer's conduction edge less the first's, and for holes the first layer's valence edge less the second's.", "barriers_eV": {"HSE06": {"electrons": 1.314, "holes": 1.494}, "HSE06 with spin–orbit coupling": {"electrons": 1.314, "holes": 1.502}}, "alignment_as_calculated": "of type I, with both carriers in the first layer", "first_layer": {"material": "InSb", "cell": "four atoms", "unstrained_a_by_Vegards_law_A": 6.527, "mean_strain_in_plane_percent": 0.0, "strain_along_growth_axis_percent": 0.0, "mean_tensile_stress_in_plane_GPa": 0.0, "mean_bond_lengths_A": {"In–Sb": 2.826}, "band_gap_eV": {"HSE06": 0.308, "HSE06 with spin–orbit coupling": 0.077}, "HSE06_valleys_above_conduction_edge_eV": {"Γ": [-0.0], "L": [0.74, 0.74, 0.74, 0.74], "Δ": [1.42, 1.42, 1.42], "X": [1.55, 1.55, 1.55]}, "r2SCAN_splitting_of_top_two_valence_bands_eV": 0.0, "structure_before_relaxing": {"cell_A": [[4.615, 0.0, 0.0], [0.0, 6.527, 0.0], [0.0, 0.0, 4.615]], "symbols": ["In", "Sb", "In", "Sb"], "positions_A": [[0.0, 0.0, 1.154], [0.0, 1.632, 3.461], [2.308, 3.264, 3.461], [2.308, 4.895, 1.154]]}, "structure_after_relaxing": {"cell_A": [[4.615, 0.0, 0.0], [0.0, 6.527, 0.0], [0.0, 0.0, 4.615]], "symbols": ["In", "Sb", "In", "Sb"], "positions_A": [[0.0, 0.0, 1.154], [0.0, 1.632, 3.461], [2.308, 3.264, 3.461], [2.308, 4.895, 1.154]]}}, "second_layer": {"material": "MgTe", "cell": "four atoms", "unstrained_a_by_Vegards_law_A": 6.452, "mean_strain_in_plane_percent": 1.16, "strain_along_growth_axis_percent": -1.01, "mean_tensile_stress_in_plane_GPa": 0.8, "mean_bond_lengths_A": {"Mg–Te": 2.806}, "band_gap_eV": {"HSE06": 3.116, "HSE06 with spin–orbit coupling": 2.893}, "HSE06_valleys_above_conduction_edge_eV": {"Γ": [-0.0], "X": [0.35, 0.35, 0.37], "Δ": [0.51, 0.51, 0.51], "L": [0.77, 0.77, 0.87, 0.87]}, "r2SCAN_splitting_of_top_two_valence_bands_eV": 0.086, "structure_before_relaxing": {"cell_A": [[4.615, 0.0, 0.0], [0.0, 6.527, 0.0], [0.0, 0.0, 4.531]], "symbols": ["Mg", "Te", "Mg", "Te"], "positions_A": [[0.0, 0.0, 1.133], [0.0, 1.632, 3.398], [2.308, 3.264, 3.398], [2.308, 4.895, 1.133]]}, "structure_after_relaxing": {"cell_A": [[4.615, 0.0, 0.0], [0.0, 6.527, 0.0], [0.0, 0.0, 4.516]], "symbols": ["Mg", "Te", "Mg", "Te"], "positions_A": [[-0.0, -0.012, 1.129], [0.0, 1.644, 3.387], [2.308, 3.252, 3.387], [2.308, 4.907, 1.129]]}}, "superlattice_before_relaxing": {"cell_A": [[4.615, 0.0, 0.0], [0.0, 6.527, 0.0], [0.0, 0.0, 36.525]], "symbols": ["In", "Sb", "In", "Sb", "In", "Sb", "In", "Sb", "In", "Sb", "In", "Sb", "In", "Sb", "In", "Sb", "Mg", "Te", "Mg", "Te", "Mg", "Te", "Mg", "Te", "Mg", "Te", "Mg", "Te", "Mg", "Te", "Mg", "Te"], "positions_A": [[0.0, 0.0, 1.154], [0.0, 1.632, 3.461], [2.308, 3.264, 3.461], [2.308, 4.895, 1.154], [0.0, 0.0, 5.769], [0.0, 1.632, 8.077], [2.308, 3.264, 8.077], [2.308, 4.895, 5.769], [0.0, 0.0, 10.384], [0.0, 1.632, 12.692], [2.308, 3.264, 12.692], [2.308, 4.895, 10.384], [0.0, 0.0, 15.0], [0.0, 1.632, 17.307], [2.308, 3.264, 17.307], [2.308, 4.895, 15.0], [0.0, 6.515, 19.59], [0.0, 1.644, 21.848], [2.308, 3.252, 21.848], [2.308, 4.907, 19.59], [0.0, 6.515, 24.106], [0.0, 1.644, 26.364], [2.308, 3.252, 26.364], [2.308, 4.907, 24.106], [0.0, 6.515, 28.622], [0.0, 1.644, 30.88], [2.308, 3.252, 30.88], [2.308, 4.907, 28.622], [0.0, 6.515, 33.138], [0.0, 1.644, 35.396], [2.308, 3.252, 35.396], [2.308, 4.907, 33.138]]}, "superlattice_after_relaxing": {"cell_A": [[4.615, 0.0, 0.0], [0.0, 6.527, 0.0], [0.0, 0.0, 36.525]], "symbols": ["In", "Sb", "In", "Sb", "In", "Sb", "In", "Sb", "In", "Sb", "In", "Sb", "In", "Sb", "In", "Sb", "Mg", "Te", "Mg", "Te", "Mg", "Te", "Mg", "Te", "Mg", "Te", "Mg", "Te", "Mg", "Te", "Mg", "Te"], "positions_A": [[-0.0, -0.031, 1.254], [-0.0, 1.731, 3.455], [2.308, 3.373, 3.433], [2.308, 4.896, 1.064], [-0.0, 0.082, 5.756], [-0.0, 1.708, 8.072], [2.308, 3.342, 8.076], [2.308, 4.973, 5.764], [-0.0, 0.079, 10.385], [-0.0, 1.71, 12.697], [2.308, 3.346, 12.705], [2.308, 4.972, 10.389], [-0.0, 0.11, 15.028], [-0.0, 1.633, 17.397], [2.308, 3.233, 17.207], [2.308, 4.994, 15.007], [0.0, 6.467, 19.621], [0.0, 1.577, 21.891], [2.308, 3.167, 21.87], [2.308, 4.853, 19.628], [0.0, 6.448, 24.135], [0.0, 1.59, 26.377], [2.308, 3.191, 26.363], [2.308, 4.847, 24.11], [0.0, 6.455, 28.624], [0.0, 1.584, 30.877], [2.308, 3.184, 30.852], [2.308, 4.853, 28.61], [-0.0, 6.431, 33.117], [-0.0, 1.589, 35.359], [2.308, 3.204, 35.366], [2.308, 4.841, 33.096]]}, "run_times": ["r²SCAN+rVV10 relaxation of a strained layer in VASP, 2 runs (4 atoms): 134 to 153 s each on 16 vCPUs (AMD EPYC).", "r²SCAN and HSE06 levels of a strained layer in VASP, 2 runs (4 atoms): 133 to 279 s each on 16 vCPUs (AMD EPYC).", "r²SCAN levels of a strained layer, without and with spin–orbit coupling, in VASP, 2 runs (4 atoms): 60 to 91 s each on 16 vCPUs (AMD EPYC).", "r²SCAN relaxation of the superlattice in VASP (32 atoms): 1,877 s on 16 vCPUs (AMD EPYC)."]}